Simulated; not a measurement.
{"reaction": "[In(H₂O)₆]³⁺ + H₂PO₂⁻ ⇌ [In(H₂PO₂)(H₂O)₅]²⁺ + H₂O", "what": "Binding of H₂PO₂⁻, to give In(III) with 1 × hypophosphite, at a net charge of +2", "ligand": {"name": "hypophosphite", "as_a_neutral_molecule": "H₃PO₂", "SMILES_without_its_movable_protons,_and_with_its_donors_numbered": "[O-:1][PH2]=[O:2]"}, "about": "An equilibrium in water at 25 °C and infinite dilution, of the sort that decides what wet etches, cleans and polishes dissolve and keep in solution. A complex here has one central atom, and is given in its lowest form found, with whatever number of bound waters that has. Ions and ligands are crossed to fill series, so many of these species would really precipitate, polymerise or react further, or form too slowly to be seen, and none of that is considered.", "series": ["Binding of H₂PO₂⁻, to give M(III) with 1 × hypophosphite, at a net charge of +2", "Binding of L, with a charge of −1, to give In(III) with 1 × L, at a net charge of +2", "Binding of H₂PO₂⁻, to give In(III) with n × hypophosphite, at a net charge of +3 − n"], "method": {"solvent": "There are two models of the water, both inside a continuum. The fuller one gives each solute 12 explicit outer waters, beyond any that are bound to its centre. The other has no outer waters. The continuum has no hydrogen bonds, and hydrates small or highly charged ions too weakly, so without outer waters a reaction that neutralises charge is often too favourable by many powers of ten.", "structures": "The learned potential OrbMol-v2, with a cheap continuum and corrections from DFT, searched the number of bound waters, the donors, the protons' places, the shape and the conformation. The lowest forms were then relaxed in B3LYP-D4 by PySCF, in C-PCM water with SMD's radii, with def2-SVP on H to F, def2-TZVP on heavier atoms (less the main groups' f functions), and diffuse functions on N, chalcogens and halogens. They were ranked by their free energy in ωB97M-V, the main method, less 8 kJ/mol for each bound water, which is our estimate of its gain from outer waters. The lowest was given outer waters, as were any close second and any likely form with one or two more bound waters, which may last only among outer ones. The lowest of those was then taken, by that method and the potential's vibrations, or by DFT's own where those were in doubt. It's used in every method. The model with no outer waters uses the form from which that cluster was begun, which needn't be its own lowest. Except under its clusters, a species is described below as it is with no outer waters.", "outer_waters": "The learned potential searched about 250 arrangements of the outer waters on that form, and B3LYP-D4 relaxed the whole of the likeliest cluster in which the solute keeps its protons and ligands. Its vibrations are from one-sided differences of DFT's forces, less the potential's estimate of their anharmonic error. A solute X has the chemical potential of X(H₂O)₁₂, less that of (H₂O)₁₂ at a twelfth of the liquid's concentration. One minimum so stands for the liquid's many arrangements. Bound waters may come off as it relaxes, which leaves more than 12 outer ones, and those further ones are subtracted at water's own chemical potential. The solute's conformation isn't searched again among the waters, so it may keep an inner hydrogen bond that they would really open. A free ligand, or an ion with only water's ligands, usually has the mean of two or three independent searches. Any CCSD(T) value with outer waters is ωB97M-V's, plus what CCSD(T) changes in the reaction without them, in which each proton is for this counted as H₃O⁺ less H₂O. There is none if a species has another form among the waters.", "free_energies": "All methods share the terms for nuclear motion: a rigid rotor with B3LYP-D4's unscaled harmonic vibrations, from differences of its forces, with Grimme's free-rotor entropy for modes under about 100 cm⁻¹. Small imaginary wavenumbers, which waters' nearly free turns often give, count as real. The terms include the spin's multiplicity and the symmetry number, which for a complex and its clusters is that of its donors on the nearest ideal polyhedron, halved if it's chiral and its ligand isn't. A linear complex has the whole molecule's, if that is larger. Other forms, conformers and orbital degeneracy aren't counted. Solutes are at 1 mol/L, and water is the pure liquid.", "energies": "Final energies are single points by PySCF, in the def2-TZVPD basis with density fitting, in SMD's continuum of water at 25 °C, with SMD18's radii for Br and I and at least 2 Å for each metal. Elements past Kr have def2's scalar-relativistic core potentials, and there is no other relativity, no spin–orbit coupling and no counterpoise correction. The second continuum is C-PCM, with 1.2 times the van der Waals radii (1.32 Å for H, and at least 2.4 Å for metals) and no surface tensions. The values in a vacuum are on the same structures. There most ions with two or more negative charges don't bind their last electrons, which only the basis holds in. CCSD(T) is a composite estimate of its basis limit in a vacuum, with ωB97M-V's solvation energy added: Hartree–Fock in quadruple zeta, MP2's correlation extrapolated from triple and quadruple zeta (both by PySCF), and Psi4's DLPNO-CCSD(T) less its local MP2 in triple zeta, with its normal cut-offs, but for a tight one on pairs and looser ones on triples. The bases are jun-cc-pV(n+d)Z for H, B to F and Al to Cl, cc-pwCVnZ for the d block, and aug-cc-pwCVnZ less its highest diffuse shell for the heavier p block, with core potentials from Cu on. The d block's outer cores and the heavier p block's d shells are correlated, and other cores are frozen. On 14 small reactions of ours, the local approximation was 0.014 eV (0.6% of their mean size) from canonical CCSD(T) on average, and at most 0.04 eV (3%), and bound every complex a little too weakly.", "water": "With outer waters, a water molecule's chemical potential is the step from (H₂O)₁₂ to (H₂O)₁₃, by the means of about 16 searches of each. Without them, it's that of one molecule in the continuum, at 55.34 mol/L.", "properties": "Charges, spins and Wiberg's bond orders are of ωB97M-V's orbitals in SMD, in intrinsic atomic orbitals that are built on the free atoms' Hartree–Fock orbitals. The frontier levels are that calculation's too, where the lowest empty one is often a diffuse state, and the dipole is about the centre of mass.", "tests": "Of 464 species that were searched again with twice the starts, 13 came out over 14 kJ/mol lower with outer waters, which is 2.5 powers of ten in a constant, and 13 as much higher. The largest fall was 25 kJ/mol. Of 925 searches of outer waters on ions that had several, 1 ended over 25 kJ/mol above their middle one, or the lower of two. Such a stray is left out, but wouldn't be noticed in a complex with a ligand, which nearly always has only one. In 189 reactions with no outer waters, ωB97M-V/def2-QZVPPD was 2.9 kJ/mol from the main method on average (4.2% of their free energies' mean size). In 189 reactions with no outer waters, ωB97M-V by Psi4 was 0.9 kJ/mol from the main method on average (1.3% of their free energies' mean size).", "runs": "The runs below include those on rival forms, whose warnings needn't apply to the forms that are used."}, "results": [{"model": "with 12 outer waters", "equation": "[In(H₂O)₆]³⁺ + H₂PO₂⁻ ⇌ [In(H₂PO₂)(H₂O)₅]²⁺ + H₂O", "known_error": "Against 553 binding constants that were measured, or follow from measured constants, ωB97M-V's values with 12 outer waters were 2.5 powers of ten off on average (50% of their mean size), with a mean error of +1.8. The other methods' average misses were: PBE0-D3(BJ) 3.3, r²SCAN-D4 2.9, CCSD(T) 2.5 (on 131). Between like-charged cases that differ only in the ion or the ligand, the 2741 changes were off by 67% of their measured mean size, and 92% of the 1754 of a power of ten or more had the right sign. Within one oxidation state, the 2708 changes were off by 67% of their measured mean size, and 92% of the 1736 of a power of ten or more had the right sign. The check of ωB97M-V, whose marks were 2 powers of ten, 50% and 85%, was missed. For the 270 with a ligand that we class, like this one, as binding by one donor, the mean error was +0.3, with a standard deviation of 1.9. For the 51 with this case's charges, the mean error was +0.3, with a standard deviation of 2.1. For the 17 with this ion, the mean error was +0.4, with a standard deviation of 2.4. Too few have this ligand to give an error for those.", "scatter": "Independent searches of one solute's outer waters scatter by about 6 kJ/mol, which here is a standard deviation of about 1.4 in the value.", "log₁₀ K of binding": {"ωB97M-V": 4.1, "PBE0-D3(BJ)": 4.5, "r²SCAN-D4": 4.3, "CCSD(T)": 5.2}, "agreement": "The 4 methods agree in sign, and span 1.1, or 27% of ωB97M-V's value. They share the structures and the model of the water, whose errors aren't in that spread."}, {"model": "with no outer waters", "equation": "[In(H₂O)₆]³⁺ + H₂PO₂⁻ ⇌ [In(H₂PO₂)(H₂O)₅]²⁺ + H₂O", "known_error": "Against 553 binding constants that were measured, or follow from measured constants, ωB97M-V's values with no outer waters were 9.3 powers of ten off on average (185% of their mean size), with a mean error of +9.3. The other methods' average misses were: PBE0-D3(BJ) 10.0, r²SCAN-D4 10.1, LC-ωPBE-D3(BJ) 10.4, CCSD(T) 9.1 (on 188). Between like-charged cases that differ only in the ion or the ligand, the 2741 changes were off by 121% of their measured mean size, and 93% of the 1754 of a power of ten or more had the right sign. Within one oxidation state, the 2708 changes were off by 120% of their measured mean size, and 93% of the 1736 of a power of ten or more had the right sign. The check of ωB97M-V, whose marks were 2 powers of ten, 50% and 85%, was missed. For the 270 with a ligand that we class, like this one, as binding by one donor, the mean error was +6.9, with a standard deviation of 5.1. For the 51 with this case's charges, the mean error was +10.5, with a standard deviation of 5.4. For the 17 with this ion, the mean error was +11.2, with a standard deviation of 5.1. Too few have this ligand to give an error for those.", "log₁₀ K of binding": {"ωB97M-V": 11.3, "PBE0-D3(BJ)": 11.8, "r²SCAN-D4": 11.6, "LC-ωPBE-D3(BJ)": 11.6, "CCSD(T)": 12.4}, "agreement": "The 5 methods agree in sign, and span 1.1, or 10% of ωB97M-V's value. They share the structures and the model of the water, whose errors aren't in that spread.", "in_another_continuum": {"ωB97M-V in C-PCM": 19.4}}], "free_energy's_parts_kJ_per_mol": {"ωB97M-V energy in a vacuum": -1298.8, "ωB97M-V SMD solvation": 1217.7, "B3LYP-D4 nuclear motion, with spin and symmetry": 16.7, "total with no outer waters": -64.4, "ωB97M-V change to the model with outer waters": 40.9, "total with 12 outer waters": -23.5}, "species": [{"species": "[In(H₂O)₆]³⁺", "spin": "singlet", "coordination_number": 6, "shape": "octahedral", "bonds_to_the_centre": [{"donor": "H₂O", "B3LYP-D4_lengths_Å": [2.191, 2.192, 2.193, 2.193, 2.197, 2.199], "ωB97M-V_bond_orders": [0.33, 0.33, 0.33, 0.33, 0.33, 0.33]}], "ωB97M-V_charges_e": {"In": 1.79, "H₂O, on average": 0.2}, "most_positive_proton": {"on": "O", "ωB97M-V_charge_e": 0.451, "B3LYP-D4_bond_length_Å": 0.974}, "ωB97M-V_levels_eV": {"highest filled": -13.05, "lowest empty": -0.287}, "ωB97M-V_dipole_D": 6.04, "ωB97M-V_SMD_solvation_energy_kJ_per_mol": -1974.4, "CCSD_T1_diagnostic": 0.0109, "B3LYP-D4_zero_point_energy_kJ_per_mol": 389.9, "symmetry_number": 24, "searched": {"relaxations by the learned potential": 264, "constitutions ranked by DFT": 9, "forms that DFT began to relax": 6}, "other_forms": [{"form": "[In(H₂O)₇]³⁺", "spin": "singlet", "shape": "capped trigonal prismatic", "donors": {"H₂O": 7}, "free_energy_above_it_with_no_outer_waters_kJ_per_mol": {"ωB97M-V": 15.3, "PBE0-D3(BJ)": 21.7, "r²SCAN-D4": 11.4, "LC-ωPBE-D3(BJ)": 23.9}}, {"form": "[In(H₂O)₈]³⁺", "spin": "singlet", "shape": "square antiprismatic", "donors": {"H₂O": 8}, "free_energy_above_it_with_no_outer_waters_kJ_per_mol": {"ωB97M-V": 23.5, "PBE0-D3(BJ)": 35.5, "r²SCAN-D4": 18.6, "LC-ωPBE-D3(BJ)": 40.1}}], "forms_compared_with_outer_waters": {"about": "Each is from its own search, and as DFT left it. Their free energies are by ωB97M-V and the learned potential's vibrations, and are unsure by about 10 kJ/mol. ", "forms": [{"form": "[In(H₂O)₆]³⁺", "spin": "singlet", "shape": "octahedral", "donors": {"H₂O": 6}, "free_energy_kJ_per_mol": 0}, {"form": "[In(H₂O)₈]³⁺", "spin": "singlet", "shape": "dodecahedral", "donors": {"H₂O": 8}}]}, "its_clusters_with_outer_waters": [{"hydrogen_bonds_given_to_the_outer_waters": 12, "hydrogen_bonds_taken_from_them": 3, "ωB97M-V_charge_on_them_e": 0.91, "B3LYP-D4_bonds_to_the_centre_Å": {"H₂O": [2.196, 2.199, 2.2, 2.203, 2.204, 2.215]}, "ωB97M-V_chemical_potential_less_that_with_no_outer_waters_kJ_per_mol": -68.6}, {"hydrogen_bonds_given_to_the_outer_waters": 12, "hydrogen_bonds_taken_from_them": 2, "ωB97M-V_charge_on_them_e": 0.98, "B3LYP-D4_bonds_to_the_centre_Å": {"H₂O": [2.168, 2.185, 2.198, 2.198, 2.219, 2.233]}, "ωB97M-V_chemical_potential_less_that_with_no_outer_waters_kJ_per_mol": -74.7}]}, {"species": "H₂PO₂⁻", "spin": "singlet", "ωB97M-V_most_negative_donor's_charge_e": -1.17, "ωB97M-V_levels_eV": {"highest filled": -9.719, "lowest empty": 1.41}, "ωB97M-V_dipole_D": 4.06, "ωB97M-V_SMD_solvation_energy_kJ_per_mol": -283.7, "CCSD_T1_diagnostic": 0.017, "B3LYP-D4_zero_point_energy_kJ_per_mol": 67.7, "symmetry_number": 2, "searched": {"relaxations by the learned potential": 132, "constitutions ranked by DFT": 1, "forms that DFT began to relax": 1}, "its_clusters_with_outer_waters": [{"hydrogen_bonds_given_to_the_outer_waters": 0, "hydrogen_bonds_taken_from_them": 6, "ωB97M-V_charge_on_them_e": -0.4, "ωB97M-V_chemical_potential_less_that_with_no_outer_waters_kJ_per_mol": -8.1}, {"hydrogen_bonds_given_to_the_outer_waters": 0, "hydrogen_bonds_taken_from_them": 6, "ωB97M-V_charge_on_them_e": -0.4, "ωB97M-V_chemical_potential_less_that_with_no_outer_waters_kJ_per_mol": -12.8}, {"hydrogen_bonds_given_to_the_outer_waters": 0, "hydrogen_bonds_taken_from_them": 6, "ωB97M-V_charge_on_them_e": -0.41, "ωB97M-V_chemical_potential_less_that_with_no_outer_waters_kJ_per_mol": -16.1}]}, {"species": "[In(H₂PO₂)(H₂O)₅]²⁺", "spin": "singlet", "coordination_number": 6, "shape": "octahedral", "opposite_each_other": ["H₂O and H₂O", "H₂O and H₂O", "H₂O and O of H₂PO₂"], "bonds_to_the_centre": [{"donor": "O of H₂PO₂", "B3LYP-D4_lengths_Å": [2.105], "ωB97M-V_bond_orders": [0.45]}, {"donor": "H₂O", "B3LYP-D4_lengths_Å": [2.196, 2.204, 2.217, 2.217, 2.222], "ωB97M-V_bond_orders": [0.34, 0.32, 0.31, 0.3, 0.31]}], "ωB97M-V_charges_e": {"In": 1.7, "H₂PO₂": -0.57, "H₂O, on average": 0.17}, "most_positive_proton": {"on": "O", "ωB97M-V_charge_e": 0.448, "B3LYP-D4_bond_length_Å": 0.974}, "ωB97M-V_levels_eV": {"highest filled": -10.775, "lowest empty": -0.043}, "ωB97M-V_dipole_D": 17.11, "ωB97M-V_SMD_solvation_energy_kJ_per_mol": -1009.6, "CCSD_T1_diagnostic": 0.0125, "B3LYP-D4_zero_point_energy_kJ_per_mol": 399.8, "symmetry_number": 4, "searched": {"relaxations by the learned potential": 176, "constitutions ranked by DFT": 16, "forms that DFT began to relax": 9}, "other_forms": [{"form": "[In(H₂PO₂)(H₂O)₆]²⁺", "spin": "singlet", "shape": "pentagonal bipyramidal", "donors": {"O of H₂PO₂": 1, "H₂O": 6}, "free_energy_above_it_with_no_outer_waters_kJ_per_mol": {"ωB97M-V": 21.0, "PBE0-D3(BJ)": 28.5, "r²SCAN-D4": 19.1, "LC-ωPBE-D3(BJ)": 30.8}}], "B3LYP-D4_harmonic_wavenumbers_cm⁻¹": "74i 20i 33 62 67 88 93 108 119 122 131 134 145 145 182 257 296 313 362 364 380 386 422 473 477 486 504 509 656 661 682 689 692 797 896 993 1003 1088 1113 1173 1581 1582 1582 1583 1591 2463 2465 2985 3715 3718 3720 3722 3769 3789 3791 3792 3793", "B3LYP-D4_atoms_Å": "In 0.000 0.000 0.000; O 1.196 0.189 1.722; P 1.198 -0.619 3.038; O 0.311 -1.842 3.048; H 0.840 0.269 4.066; H 2.537 -0.962 3.294; O -1.187 -0.104 -1.870; O 1.551 -1.188 -1.049; O -0.897 -1.864 0.738; O -1.620 1.265 0.846; O 0.942 1.797 -0.861; H -0.551 -1.994 1.678; H -2.319 0.771 1.310; H -2.152 -0.085 -1.744; H 0.402 2.277 -1.514; H 1.863 -0.813 -1.891; H -2.077 1.844 0.210; H 1.237 2.460 -0.211; H -1.001 -0.890 -2.415; H 1.300 -2.109 -1.240; H -1.868 -1.856 0.783", "its_clusters_with_outer_waters": [{"hydrogen_bonds_given_to_the_outer_waters": 9, "hydrogen_bonds_taken_from_them": 4, "ωB97M-V_charge_on_them_e": 0.65, "B3LYP-D4_bonds_to_the_centre_Å": {"O of H₂PO₂": [2.144], "H₂O": [2.196, 2.198, 2.198, 2.205, 2.225]}, "ωB97M-V_chemical_potential_less_that_with_no_outer_waters_kJ_per_mol": -52.1}], "the_first_cluster's_B3LYP-D4_atoms_Å": "In 0.000 0.000 0.000; O 0.977 0.017 1.909; P 0.784 -0.790 3.199; O -0.364 -1.781 3.191; H 0.622 0.127 4.252; H 1.995 -1.451 3.468; O -1.034 -0.048 -1.947; O 1.578 -1.300 -0.803; O -1.175 -1.779 0.637; O -1.479 1.415 0.800; O 1.271 1.695 -0.585; H -1.010 -1.912 1.611; H -2.136 1.017 1.452; H -2.029 0.059 -1.927; H 1.140 1.917 -1.543; H 1.835 -1.050 -1.739; H -2.049 1.908 0.150; H 1.033 2.498 -0.043; H -0.834 -0.859 -2.497; H 1.217 -2.226 -0.873; H -2.162 -1.684 0.505; O -3.658 0.321 -1.822; H -3.684 1.255 -1.488; H -4.177 0.297 -2.640; O 0.704 1.742 -3.207; H -0.122 1.258 -2.993; H 0.456 2.476 -3.789; O -4.885 2.645 1.590; H -4.407 1.878 1.988; H -4.773 3.371 2.222; O 0.392 3.516 1.166; H -0.390 2.936 1.275; H 0.040 4.359 0.840; O -3.781 -1.389 0.275; H -4.403 -2.127 0.190; H -3.875 -0.836 -0.540; O 4.601 -1.052 -4.303; H 5.273 -0.550 -3.813; H 4.733 -0.795 -5.229; O -0.243 -2.138 -3.417; H 0.641 -1.736 -3.598; H -0.654 -2.301 -4.279; O -3.407 0.435 2.296; H -3.678 -0.276 1.672; H -3.169 -0.026 3.142; O -3.353 2.702 -0.628; H -3.964 2.827 0.147; H -3.253 3.566 -1.055; O -2.580 -0.896 4.511; H -1.782 -1.300 4.087; H -3.144 -1.642 4.762; O 0.189 -3.599 -1.070; H -0.082 -3.284 -1.959; H -0.453 -3.181 -0.460; O 2.064 -0.692 -3.347; H 1.769 0.234 -3.473; H 2.978 -0.769 -3.716"}], "run_times": ["a search by a learned potential (OrbMol-v2, with a cheap continuum), with single points by B3LYP-D4 in C-PCM water in PySCF, 3 runs (3 to 25 atoms): 18 to 179 s each on 8 vCPUs (AMD EPYC, Intel Xeon).", "relaxation of the likeliest forms by B3LYP-D4 in C-PCM water, in PySCF, 3 runs (19 to 25 atoms): 99 to 1,241 s each on 8 vCPUs (AMD EPYC, Intel Xeon).", "a search by a learned potential (OrbMol-v2, with a cheap continuum), with single points and forces by B3LYP-D4 in C-PCM water in PySCF, 2 runs (24 to 25 atoms): 411 to 612 s each on 8 vCPUs (AMD EPYC).", "relaxation of the likeliest forms by B3LYP-D4 in C-PCM water, in PySCF, 2 runs (3 to 5 atoms): 17 to 26 s each on 4 vCPUs (AMD EPYC).", "vibrations by B3LYP-D4 in C-PCM water, in PySCF, 2 runs (3 to 5 atoms): 5 to 21 s each on 4 vCPUs (AMD EPYC).", "def2-TZVPD single points in PySCF, in four functionals in SMD water, and in ωB97M-V also in C-PCM and a vacuum, 10 runs (3 to 25 atoms): 11 to 690 s each on 4 vCPUs (AMD EPYC, Intel Xeon).", "vibrations by B3LYP-D4 in C-PCM water, in PySCF, 5 runs (19 to 25 atoms): 238 to 765 s each on 16 vCPUs (AMD EPYC, Intel Xeon).", "a search of outer waters by a learned potential (OrbMol-v2, with a cheap continuum), 9 runs (41 to 61 atoms): 505 to 1,470 s each on 32 vCPUs (AMD EPYC, Intel Xeon).", "relaxation with outer waters by B3LYP-D4 in C-PCM water, in PySCF, 9 runs (41 to 61 atoms): 329 to 1,539 s each on 16 vCPUs (AMD EPYC, Intel Xeon).", "def2-TZVPD single points in PySCF, in three functionals in SMD water, 2 runs (55 atoms): 1,072 to 1,727 s each on 16 vCPUs (AMD EPYC).", "def2-TZVPD single points in PySCF, in three functionals in SMD water, 4 runs (57 to 61 atoms): 797 to 1,000 s each on 32 vCPUs (AMD EPYC, Intel Xeon).", "vibrations with outer waters by B3LYP-D4 in C-PCM water, in PySCF, 10 runs (41 to 57 atoms): 1,113 to 2,172 s each on 32 vCPUs (AMD EPYC, Intel Xeon).", "def2-TZVPD single points in PySCF, in three functionals in SMD water, 3 runs (41 atoms): 666 to 893 s each on 8 vCPUs (AMD EPYC, Intel Xeon)."]}